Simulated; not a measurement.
{"formula": "Tl2Ni3F8", "space_group": "C2/m", "property": "magnetic ground state among collinear orders", "method": {"name": "r²SCAN+U (U = 2.4 eV on Ni)", "program": "dft", "known_error": "On oxides and halides with a U in our tests, it told rightly whether a magnet has a net moment or is an antiferromagnet in 158 of 184, missed measured ordered moments by 0.3 μB on average, and gave an order to 10 of 11 that really have none. Its competing phases and elements may have used any of our builds. Put on one zero, their energies agreed within 0.13 meV per atom in nine of ten, but about one magnetic run in fifty ended in another state."}, "notes": ["The moments are spins alone, and a site's is that within a sphere whose radius is about 0.4 of its atom's shortest bond.", "A label such as Ni1 counts that element's sites, in the structure's order.", "The values with spin–orbit coupling rest on a further run, with no atom moved and the spins started along c. All the others leave it out.", "In our tests on five chlorides and bromides, the gap in r²SCAN with a U was up to 1.5 eV too narrow. We have tested no fluoride, whose gap may be several eV too narrow.", "With spin–orbit coupling a gap in r²SCAN+U is usually too narrow, so it needn't be nearer the real one than the gap without."], "caution": "Some of these results are doubtful; see the notes after them.", "values": {"magnetic_order": "ferromagnetic", "kind_of_order_is_decided_in_this_method": false, "net_moment_μB_per_formula_unit": 6.0, "magnetisation_T": 0.34, "site_moments_μB": {"Ni1": 1.74, "Ni2": 1.74, "F1": 0.08, "F2": 0.06, "F3": 0.06}, "with_spin_orbit": {"sizes_of_spin_moments_μB": {"Ni": 1.74}, "net_spin_moment_μB_per_formula_unit": 6.0}, "without_it_on_the_same_k_points": {"sizes_of_spin_moments_μB": {"Ni": 1.74}, "net_spin_moment_μB_per_formula_unit": 6.0}, "list_of_orders": [{"order": "spins opposed in none of the Ni2–Ni2 pairs at 3.02 Å, none of the Ni1–Ni2 pairs at 3.07 Å, all at 6.58 Å and all of the Ni2–Ni2 pairs at 6.73 Å", "energy_meV_per_magnetic_atom": -0.1}, {"order": "parallel spins", "energy_meV_per_magnetic_atom": 0}, {"order": "spins opposed in none of the Ni2–Ni2 pairs at 3.02 Å, half of the Ni1–Ni2 pairs at 3.07 Å, half at 6.58 Å and none of the Ni2–Ni2 pairs at 6.73 Å", "energy_meV_per_magnetic_atom": 0.3}, {"order": "spins opposed in all of the Ni2–Ni2 pairs at 3.02 Å, none of the Ni1–Ni2 pairs at 3.07 Å, half at 6.58 Å and half of the Ni2–Ni2 pairs at 6.73 Å", "energy_meV_per_magnetic_atom": 0.8}]}, "structure": {"cell": {"a": 13.456, "b": 6.144, "c": 5.298, "beta": 108.39}, "sites": [["Tl", "4i", 0.2879, 0, 0.83], ["Ni", "2a", 0, 0, 0], ["Ni", "4h", 0, 0.2541, 0.5], ["F", "4i", 0.0815, 0, 0.3988], ["F", "4i", 0.4102, 0, 0.548], ["F", "8j", 0.0823, 0.2269, 0.8843]], "relaxed_in": "r²SCAN+U (U = 2.4 eV on Ni)", "starting_structure": "a calculated one from the Alexandria database"}, "ground_state": {"method": "r²SCAN+U", "program": "dft", "energy_above_hull_meV_per_atom": 33}, "notes_on_the_results": {"notes": ["By their coarse meshes of k-points, the list's energies can be several meV off.", "The lowest orders that were compared lie within 1 meV per magnetic atom of each other, so in this method the crystal would order only below about 10 K, if at all, unless other pairs of spins couple more strongly.", "The magnetic order is undecided, since the lowest states are too close to rank with confidence. One of them has opposed spins and no net moment, and the values are for another.", "No state is clearly lower than this one, of those found from 15 collinear starts. The list's distances and energies, per Ni, are from rougher runs with fewer k-points, on the structure relaxed from parallel spins. With the full k-points, and relaxed only where that promised a gain, the best other state lies 0.1 meV per Ni lower. That is so slight that parallel spins are shown by convention. The gap depends on the order: in r²SCAN+U and on the same k-points, another state, with opposed spins and no net moment, has a gap that is 0.17 eV wider. In the rougher runs, an opposed order at +1.7 meV per Ni has a gap in r²SCAN+U that is 0.27 eV wider than parallel spins'. The list leaves out further states, from +0.3 up."]}}